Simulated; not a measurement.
{"material": "Mo₂B on Si(110)", "family": "metallic compounds on silicon and germanium", "design": {"semiconductor": "Si", "face": "(110)", "contact": "Mo2B"}, "name": "Mo₂B on Si(110)", "semiconductor": "Si", "semiconductor_face": "(110)", "contact": "Mo2B", "contact_structure": "relaxed from COD 1511240", "contact_space_group": "I4/mcm", "spin": "none, so any magnetic order is left out", "terminating_element": null, "segregated_element": null, "method": "Periodic cells of alternating semiconductor and contact, each with two interfaces and its own orientation of the contact, which takes the strain. The learned potential PET-MAD chose each cell's endings and arrangement. Our DFT code then relaxed all but the semiconductor's middle in r²SCAN (PAW, 480 eV). A barrier joins r²SCAN's Fermi level to the bulk's HSE06 band edges through the electrostatic potential in that middle, with spin–orbit coupling in the valence edge. It and the interface energy are means of the cell's two interfaces. The interface energy is against the bulk semiconductor and the strained contact, whose strain energy is the learned potential's, at the chemical potentials given, which are in the middle of any range that is left free, and against the pure element for any added atoms. That with no reservoir has each cell at the potentials that favour it least, of those that the two crystals allow. A relaxation has settled once its forces are under 0.12 eV/Å and the next step promises under 0.03 eV, or once they are under 0.35 eV/Å and two steps have gained under 0.03 eV.", "check_against_measurements": {"summary": "This method failed its comparison with measurements on such contacts. Against published barriers of 12 compound contacts on Si and Ge, half of them sputtered nitrides and most with one reading, it was 0.30 eV off (root mean square). The difference between two contacts was 0.36 eV off, which is worse than the 0.26 eV of predicting none, and had the right sign in only 7 of 18 pairs that differ by 0.2 eV or more. Three of the nitrides, including the worst miss, had an amorphous layer at the interface, which the calculation lacks, but it fails without them too. SiGe and interface energies are unchecked. So these values are this method's, and aren't known to be a real contact's.", "properties": {}}, "notes": ["every interface is clean and at 0 K; the search lets the outer 3 to 4 Å of each crystal mix, which for a reactive metal can take up most or all of the contact, as that may be only 11 Å thick", "the search is short and can miss the lowest arrangement, and the barriers have no image lowering or band bending", "the k-mesh is shifted to leave out the zone's centre, so states at a band's very edge aren't sampled; a negative barrier means that the Fermi level lies in the band, and its size is rough", "VASP supplied the band edges' small steps from the k-mesh to the true extrema, and the spin–orbit shift"], "electron_barrier_eV": 0.45, "hole_barrier_eV": 0.67, "hse06_band_gap_eV": 1.12, "interface_energy_J_per_m2": 1.24, "interface_energy_with_no_reservoir_J_per_m2": 1.45, "values_are": "means over the cells", "cells_without_a_result": 0, "barrier_standard_error_eV": 0.15, "barrier_standard_error_is": "from these cells' scatter", "chemical_potentials_against_the_elements_eV": {"Si": 0.0, "Mo": -0.25, "B": -0.49}, "cells": [{"contact_face": "(001)", "contact_strains_percent": [4.2, -1.8], "area_angstrom2": 62.8, "formula": "B20Mo50Si80", "electron_barrier_eV": 0.3, "hole_barrier_eV": 0.82, "interface_energy_J_per_m2": 1.01, "rough_electron_barriers_at_the_semiconductors_upper_and_lower_faces_from_the_field_in_its_middle_eV": [0.36, 0.25], "k_mesh": [6, 2, 1], "largest_force_eV_per_angstrom": 0.095, "relaxation_settled": true, "thickest_mixed_layer_angstrom": 0.8, "contact_atoms": 70, "contact_atoms_over_3.6_angstrom_from_the_semiconductors": 45, "structure_from_the_learned_potential": {"lattice_angstrom": [[0.0, 5.44, 0.0], [-11.539, 0.0, 0.0], [4.898, -2.697, 38.95]], "species": ["Mo", "Mo", "Mo", "Mo", "Mo", "Mo", "Mo", "Mo", "B", "B", "B", "B", "Mo", "Mo", "Mo", "Mo", "Mo", "Mo", "Mo", "Mo", "Si", "Si", "Si", "Si", "Si", "Si", "Si", "Mo", "Si", "Si", "Si", "Si", "Si", "Si", "Si", "Si", "Si", "Si", "Si", "Si", "Si", "Si", "Si", "Si", "Si", "Si", "Si", "Si", "Si", "Si", "Si", "Si", "Si", "Si", "Si", "Si", "Si", "Si", "Si", "Si", "Si", "Si", "Si", "Si", "Si", "Si", "Si", "Si", "Si", "Si", "Si", "Si", "Si", "Si", "Si", "Si", "Si", "Si", "Si", "Si", "Si", "Si", "Si", "Si", "Si", "Si", "Si", "Si", "Si", "Si", "Si", "Si", "Si", "Si", "Mo", "Si", "Si", "Si", "Si", "Si", "Si", "Si", "Mo", "Mo", "Mo", "Mo", "Mo", "Mo", "Mo", "Mo", "B", "B", "B", "B", "Mo", "Mo", "Mo", "Mo", "Mo", "Mo", "Mo", "Mo", "B", "B", "B", "B", "Mo", "Mo", "Mo", "Mo", "Mo", "Mo", "Mo", "Mo", "B", "B", "B", "B", "Mo", "Mo", "Mo", "Mo", "Mo", "Mo", "Mo", "Mo", "B", "B", "B", "B"], "cartesian_positions_angstrom": [[-9.763, 3.908, -16.016], [-2.021, 0.179, -15.997], [-10.719, 1.127, -15.999], [-6.803, 2.987, -15.993], [-4.022, 3.918, -15.98], [-1.071, 2.965, -15.984], [-7.739, 0.194, -15.972], [-4.961, 1.101, -15.96], [-8.792, 2.019, -15.002], [-0.132, 4.756, -14.826], [-3.001, 2.056, -14.97], [-5.899, 4.802, -14.661], [-10.636, 3.002, -13.734], [-1.138, 1.041, -13.696], [-4.852, 2.979, -13.7], [-7.862, 3.77, -13.698], [-6.985, 1.183, -13.607], [-9.839, 0.272, -13.596], [-3.92, 0.32, -13.574], [-1.972, 3.778, -13.541], [-5.94, 4.689, -12.313], [-8.927, 2.144, -12.025], [-0.101, 4.68, -12.028], [-2.718, 1.936, -11.9], [-5.284, 1.586, -11.726], [-8.224, 5.146, -11.704], [-3.624, 4.16, -11.592], [-11.515, 1.888, -11.551], [-11.526, 5.422, -9.718], [-9.644, 1.565, -9.671], [-1.938, 1.344, -9.646], [-5.692, 1.204, -9.49], [-7.789, 0.128, -9.488], [-3.77, 5.268, -9.494], [-1.889, 2.694, -7.706], [-0.013, 4.132, -7.723], [-5.747, 2.726, -7.695], [-7.703, 4.067, -7.697], [-9.651, 2.787, -7.688], [-3.796, 4.003, -7.583], [-1.903, 1.359, -5.766], [-9.618, 1.372, -5.788], [-5.774, 1.357, -5.77], [0.004, 0.012, -5.77], [-7.694, -0.0, -5.772], [-3.836, 0.014, -5.746], [0.0, 4.08, -3.846], [-7.693, 4.08, -3.846], [-3.846, 4.08, -3.846], [-9.616, 2.72, -3.846], [-5.77, 2.72, -3.846], [-1.923, 2.72, -3.846], [-9.616, 1.36, -1.923], [-5.77, 1.36, -1.923], [-1.923, 1.36, -1.923], [-7.693, 0.0, -1.923], [-3.846, 0.0, -1.923], [0.0, 0.0, -1.923], [-7.693, 4.08, 0.0], [-3.846, 4.08, 0.0], [0.0, 4.08, 0.0], [-5.77, 2.72, 0.0], [-1.923, 2.72, 0.0], [-9.616, 2.72, 0.0], [-5.77, 1.36, 1.923], [-1.923, 1.36, 1.923], [-9.616, 1.36, 1.923], [-3.846, 0.0, 1.923], [0.0, 0.0, 1.923], [-7.693, 0.0, 1.923], [-3.846, 4.08, 3.846], [0.0, 4.08, 3.846], [-7.693, 4.08, 3.846], [-1.923, 2.72, 3.846], [-9.616, 2.72, 3.846], [-5.77, 2.72, 3.846], [-1.953, 1.361, 5.783], [-9.609, 1.322, 5.73], [-5.758, 1.381, 5.806], [-0.016, 0.007, 5.753], [-7.674, 0.004, 5.75], [-3.862, -0.015, 5.804], [-0.011, 3.998, 7.597], [-9.601, 2.699, 7.614], [-7.699, 4.062, 7.643], [-1.962, 2.749, 7.698], [-5.771, 2.749, 7.759], [-3.859, 4.134, 7.802], [-11.505, 5.405, 9.421], [-9.657, 1.383, 9.542], [-7.691, 5.401, 9.549], [-1.826, 1.435, 9.628], [-3.812, 0.118, 9.727], [-5.795, 1.442, 9.725], [-9.683, 5.103, 11.46], [-10.186, 2.679, 11.488], [-4.345, 2.575, 11.581], [-7.337, 4.286, 11.603], [-0.604, 5.233, 11.675], [-1.266, 2.156, 11.869], [-3.834, 4.905, 12.014], [-6.707, 1.952, 11.958], [-10.694, 1.125, 13.495], [-8.612, 3.004, 13.479], [-5.722, 3.883, 13.503], [0.009, 3.775, 13.528], [-2.863, 3.01, 13.587], [-2.01, 0.306, 13.605], [-7.724, 0.35, 13.585], [-4.878, 1.148, 13.612], [-9.649, 4.787, 14.561], [-6.757, 2.102, 14.846], [-0.994, 2.052, 14.879], [-3.884, 4.789, 14.724], [-10.578, 3.013, 15.864], [-7.802, 3.922, 15.86], [-8.729, 1.136, 15.869], [0.036, 0.21, 15.873], [-1.991, 3.921, 15.901], [-4.839, 3.006, 15.906], [-5.78, 0.222, 15.912], [-2.944, 1.161, 15.932], [-0.974, 2.065, 16.867], [-6.784, 2.08, 16.867], [-3.878, 4.792, 17.224], [-9.646, 4.79, 17.247], [-8.614, 2.943, 18.237], [-2.842, 2.947, 18.253], [-7.708, 0.313, 18.243], [-1.929, 0.305, 18.253], [-0.05, 3.829, 18.243], [-5.828, 3.839, 18.247], [-10.685, 1.198, 18.243], [-4.917, 1.198, 18.254], [-9.648, 4.791, 19.222], [-3.88, 4.792, 19.237], [-0.988, 2.07, 19.625], [-6.768, 2.071, 19.616], [-5.74, 0.219, 20.6], [0.044, 0.219, 20.608], [-4.819, 3.024, 20.602], [-10.588, 3.036, 20.602], [-8.711, 1.111, 20.604], [-2.937, 1.116, 20.6], [-7.808, 3.916, 20.603], [-2.026, 3.92, 20.61], [-6.77, 2.068, 21.62], [-0.988, 2.071, 21.587], [-9.663, 4.793, 21.988], [-3.864, 4.781, 21.968]]}, "structure_relaxed_in_r2scan": {"lattice_angstrom": [[0.0, 5.44, 0.0], [-11.539, 0.0, 0.0], [4.934, -2.62, 38.911]], "species": ["Mo", "Mo", "Mo", "Mo", "Mo", "Mo", "Mo", "Mo", "B", "B", "B", "B", "Mo", "Mo", "Mo", "Mo", "Mo", "Mo", "Mo", "Mo", "Si", "Si", "Si", "Si", "Si", "Si", "Si", "Mo", "Si", "Si", "Si", "Si", "Si", "Si", "Si", "Si", "Si", "Si", "Si", "Si", "Si", "Si", "Si", "Si", "Si", "Si", "Si", "Si", "Si", "Si", "Si", "Si", "Si", "Si", "Si", "Si", "Si", "Si", "Si", "Si", "Si", "Si", "Si", "Si", "Si", "Si", "Si", "Si", "Si", "Si", "Si", "Si", "Si", "Si", "Si", "Si", "Si", "Si", "Si", "Si", "Si", "Si", "Si", "Si", "Si", "Si", "Si", "Si", "Si", "Si", "Si", "Si", "Si", "Si", "Mo", "Si", "Si", "Si", "Si", "Si", "Si", "Si", "Mo", "Mo", "Mo", "Mo", "Mo", "Mo", "Mo", "Mo", "B", "B", "B", "B", "Mo", "Mo", "Mo", "Mo", "Mo", "Mo", "Mo", "Mo", "B", "B", "B", "B", "Mo", "Mo", "Mo", "Mo", "Mo", "Mo", "Mo", "Mo", "B", "B", "B", "B", "Mo", "Mo", "Mo", "Mo", "Mo", "Mo", "Mo", "Mo", "B", "B", "B", "B"], "cartesian_positions_angstrom": [[-9.792, 3.86, -15.987], [-2.047, 0.165, -15.974], [-10.738, 1.085, -15.974], [-6.854, 2.953, -15.968], [-4.035, 3.876, -15.965], [-1.115, 2.928, -15.959], [-7.788, 0.19, -15.945], [-4.966, 1.083, -15.945], [-8.837, 1.987, -14.933], [-0.167, 4.723, -14.795], [-3.026, 2.023, -14.918], [-5.931, 4.793, -14.671], [-10.663, 2.976, -13.7], [-1.167, 1.011, -13.656], [-4.913, 2.97, -13.725], [-7.868, 3.742, -13.666], [-7.002, 1.133, -13.605], [-9.877, 0.227, -13.558], [-3.943, 0.305, -13.55], [-1.992, 3.734, -13.517], [-5.963, 4.668, -12.264], [-8.946, 2.131, -12.002], [-0.138, 4.621, -11.974], [-2.746, 1.894, -11.859], [-5.348, 1.602, -11.75], [-8.266, 5.087, -11.704], [-3.644, 4.132, -11.617], [-11.564, 1.82, -11.508], [-11.55, 5.418, -9.713], [-9.637, 1.572, -9.673], [-1.984, 1.334, -9.623], [-5.712, 1.182, -9.509], [-7.807, 0.103, -9.492], [-3.792, 5.234, -9.511], [-1.903, 2.7, -7.701], [-0.019, 4.133, -7.716], [-5.76, 2.707, -7.71], [-7.711, 4.057, -7.69], [-9.66, 2.78, -7.68], [-3.818, 3.998, -7.581], [-1.903, 1.362, -5.766], [-9.624, 1.368, -5.785], [-5.784, 1.358, -5.772], [-0.001, 0.01, -5.766], [-7.699, -0.004, -5.773], [-3.842, 0.018, -5.748], [0.0, 4.08, -3.846], [-7.693, 4.08, -3.846], [-3.846, 4.08, -3.846], [-9.616, 2.72, -3.846], [-5.77, 2.72, -3.846], [-1.923, 2.72, -3.846], [-9.616, 1.36, -1.923], [-5.77, 1.36, -1.923], [-1.923, 1.36, -1.923], [-7.693, 0.0, -1.923], [-3.846, 0.0, -1.923], [0.0, 0.0, -1.923], [-7.693, 4.08, 0.0], [-3.846, 4.08, 0.0], [0.0, 4.08, 0.0], [-5.77, 2.72, 0.0], [-1.923, 2.72, 0.0], [-9.616, 2.72, 0.0], [-5.77, 1.36, 1.923], [-1.923, 1.36, 1.923], [-9.616, 1.36, 1.923], [-3.846, 0.0, 1.923], [0.0, 0.0, 1.923], [-7.693, 0.0, 1.923], [-3.846, 4.08, 3.846], [0.0, 4.08, 3.846], [-7.693, 4.08, 3.846], [-1.923, 2.72, 3.846], [-9.616, 2.72, 3.846], [-5.77, 2.72, 3.846], [-1.95, 1.36, 5.781], [-9.614, 1.319, 5.731], [-5.747, 1.377, 5.799], [-0.018, 0.004, 5.752], [-7.669, 0.006, 5.755], [-3.856, -0.016, 5.802], [-0.006, 4.016, 7.611], [-9.603, 2.7, 7.618], [-7.702, 4.056, 7.643], [-1.96, 2.763, 7.685], [-5.77, 2.75, 7.744], [-3.859, 4.137, 7.791], [-11.534, 5.445, 9.425], [-9.625, 1.364, 9.533], [-7.662, 5.386, 9.546], [-1.841, 1.483, 9.633], [-3.824, 0.146, 9.699], [-5.794, 1.49, 9.734], [-9.697, 5.126, 11.464], [-10.114, 2.659, 11.503], [-4.315, 2.622, 11.574], [-7.341, 4.315, 11.622], [-0.633, 5.243, 11.677], [-1.286, 2.198, 11.879], [-3.833, 4.962, 11.993], [-6.722, 1.99, 11.943], [-10.691, 1.146, 13.539], [-8.629, 3.067, 13.512], [-5.715, 3.929, 13.508], [0.013, 3.81, 13.5], [-2.879, 3.068, 13.597], [-2.019, 0.352, 13.6], [-7.757, 0.392, 13.564], [-4.885, 1.193, 13.585], [-9.666, 4.827, 14.589], [-6.767, 2.151, 14.821], [-0.992, 2.109, 14.856], [-3.887, 4.844, 14.744], [-10.595, 3.043, 15.878], [-7.776, 3.958, 15.867], [-8.706, 1.185, 15.88], [0.022, 0.269, 15.888], [-1.974, 3.954, 15.899], [-4.85, 3.05, 15.903], [-5.779, 0.291, 15.902], [-2.93, 1.21, 15.921], [-0.978, 2.11, 16.93], [-6.777, 2.129, 16.922], [-3.871, 4.839, 17.159], [-9.646, 4.834, 17.184], [-8.631, 3.003, 18.23], [-2.859, 3.018, 18.254], [-7.715, 0.338, 18.234], [-1.945, 0.334, 18.256], [-0.036, 3.887, 18.243], [-5.797, 3.896, 18.242], [-10.662, 1.223, 18.256], [-4.887, 1.225, 18.252], [-9.644, 4.834, 19.278], [-3.881, 4.843, 19.306], [-0.993, 2.116, 19.567], [-6.766, 2.112, 19.537], [-5.769, 0.278, 20.596], [0.022, 0.281, 20.605], [-4.849, 3.056, 20.59], [-10.601, 3.059, 20.595], [-8.693, 1.17, 20.592], [-2.93, 1.186, 20.602], [-7.787, 3.938, 20.589], [-2.011, 3.945, 20.606], [-6.768, 2.11, 21.666], [-0.985, 2.12, 21.639], [-9.655, 4.837, 21.927], [-3.87, 4.832, 21.912]]}}, {"contact_face": "(301)", "contact_strains_percent": [0.6, -1.8], "area_angstrom2": 83.7, "formula": "B26Mo56Si103", "electron_barrier_eV": 0.6, "hole_barrier_eV": 0.52, "interface_energy_J_per_m2": 1.47, "k_mesh": [6, 2, 1], "largest_force_eV_per_angstrom": 0.087, "relaxation_settled": true, "thickest_mixed_layer_angstrom": 0.0, "contact_atoms": 82, "contact_atoms_over_3.6_angstrom_from_the_semiconductors": 49, "structure_from_the_learned_potential": {"lattice_angstrom": [[0.0, 5.44, 0.0], [-15.386, 0.0, 0.0], [5.629, 2.615, 35.992]], "species": ["B", "B", "Mo", "Mo", "Mo", "Mo", "B", "B", "Mo", "Mo", "Mo", "Mo", "B", "B", "Mo", "Mo", "Mo", "Mo", "B", "B", "Mo", "Mo", "Mo", "Mo", "Si", "Si", "Si", "Si", "Si", "Si", "Si", "Si", "Si", "Si", "Si", "Si", "Si", "Si", "Si", "Si", "Si", "Si", "Si", "Si", "Si", "Si", "Si", "Si", "Si", "Si", "Si", "Si", "Si", "Si", "Si", "Si", "Si", "Si", "Si", "Si", "Si", "Si", "Si", "Si", "Si", "Si", "Si", "Si", "Si", "Si", "Si", "Si", "Si", "Si", "Si", "Si", "Si", "Si", "Si", "Si", "Si", "Si", "Si", "Si", "Si", "Si", "Si", "Si", "Si", "Si", "Si", "Si", "Si", "Si", "Si", "Si", "Si", "Si", "Si", "Si", "Si", "Si", "Si", "Si", "Si", "Si", "Si", "Si", "Si", "Si", "Si", "Si", "Si", "Si", "Si", "Si", "Si", "Si", "Si", "Si", "Si", "Si", "Si", "Si", "Si", "Si", "Si", "Mo", "Mo", "Mo", "Mo", "B", "B", "Mo", "Mo", "Mo", "Mo", "B", "B", "Mo", "Mo", "Mo", "Mo", "B", "B", "Mo", "Mo", "Mo", "Mo", "B", "B", "Mo", "Mo", "Mo", "Mo", "B", "B", "Mo", "Mo", "Mo", "Mo", "B", "B", "Mo", "Mo", "Mo", "Mo", "B", "B", "Mo", "Mo", "Mo", "Mo", "B", "B", "Mo", "Mo", "Mo", "Mo", "B", "B", "Mo", "Mo", "Mo", "Mo"], "cartesian_positions_angstrom": [[-3.572, 1.188, -15.438], [-11.331, 3.886, -15.378], [-15.146, 0.286, -15.012], [-9.944, 2.019, -14.915], [-7.439, 3.034, -14.938], [-2.248, 4.77, -14.89], [-13.856, 3.864, -14.43], [-6.169, 1.188, -14.378], [-4.565, 2.966, -14.122], [-9.625, 4.797, -14.084], [-12.284, 0.207, -13.997], [-1.944, 2.132, -14.039], [-0.293, 3.886, -13.809], [-7.946, 1.218, -13.693], [-4.186, 0.312, -13.373], [-11.927, 2.938, -13.289], [-14.505, 1.992, -13.198], [-6.73, 4.757, -13.153], [-10.578, 1.146, -12.843], [-2.821, 3.96, -12.749], [-14.243, 4.743, -12.292], [-9.115, 2.797, -12.201], [-6.239, 2.097, -12.182], [-1.33, 0.314, -12.104], [-8.656, 0.316, -11.896], [-3.49, 2.09, -11.79], [-0.986, 3.147, -11.854], [-11.169, 4.703, -11.757], [-4.728, 4.171, -11.516], [-13.214, 2.84, -11.156], [-7.368, 3.884, -10.809], [-15.223, 5.373, -9.92], [-2.13, 1.238, -9.857], [-9.512, 1.631, -9.753], [-5.813, 1.458, -9.66], [-11.379, 0.178, -9.596], [-4.062, 5.327, -9.52], [-13.399, 1.348, -9.448], [-7.677, 0.133, -9.257], [-1.919, 2.642, -7.878], [-0.02, 4.077, -7.885], [-11.496, 4.135, -7.737], [-5.79, 2.724, -7.667], [-9.589, 2.777, -7.674], [-13.442, 2.784, -7.633], [-3.846, 4.004, -7.647], [-7.689, 4.098, -7.482], [-13.478, 1.363, -5.762], [-9.632, 1.379, -5.774], [-5.744, 1.349, -5.76], [-1.9, 1.37, -5.838], [-11.543, 0.013, -5.776], [-7.694, 0.06, -5.663], [-3.813, -0.013, -5.772], [-0.014, -0.038, -5.857], [-11.539, 4.08, -3.846], [-7.693, 4.08, -3.846], [-3.846, 4.08, -3.846], [0.0, 4.08, -3.846], [-9.616, 2.72, -3.846], [-5.77, 2.72, -3.846], [-1.923, 2.72, -3.846], [-13.462, 2.72, -3.846], [-9.616, 1.36, -1.923], [-5.77, 1.36, -1.923], [-1.923, 1.36, -1.923], [-13.462, 1.36, -1.923], [-7.693, 0.0, -1.923], [-3.846, 0.0, -1.923], [0.0, 0.0, -1.923], [-11.539, 0.0, -1.923], [-7.693, 4.08, 0.0], [-3.846, 4.08, 0.0], [0.0, 4.08, 0.0], [-11.539, 4.08, 0.0], [-5.77, 2.72, 0.0], [-1.923, 2.72, 0.0], [-13.462, 2.72, 0.0], [-9.616, 2.72, 0.0], [-5.77, 1.36, 1.923], [-1.923, 1.36, 1.923], [-13.462, 1.36, 1.923], [-9.616, 1.36, 1.923], [-3.846, 0.0, 1.923], [0.0, 0.0, 1.923], [-11.539, 0.0, 1.923], [-7.693, 0.0, 1.923], [-3.846, 4.08, 3.846], [0.0, 4.08, 3.846], [-11.539, 4.08, 3.846], [-7.693, 4.08, 3.846], [-1.923, 2.72, 3.846], [-13.462, 2.72, 3.846], [-9.616, 2.72, 3.846], [-5.77, 2.72, 3.846], [-1.921, 1.381, 5.773], [-13.433, 1.357, 5.741], [-9.634, 1.36, 5.844], [-5.795, 1.344, 5.772], [0.001, 0.043, 5.732], [-11.519, -0.051, 5.865], [-7.725, -0.027, 5.787], [-3.851, 0.045, 5.682], [-3.855, 4.093, 7.519], [-13.491, 2.793, 7.589], [-7.694, 3.981, 7.669], [-0.042, 4.147, 7.648], [-1.947, 2.776, 7.683], [-5.75, 2.696, 7.704], [-11.514, 4.057, 7.897], [-9.618, 2.615, 7.897], [-3.867, 0.089, 9.331], [-13.5, 1.337, 9.386], [-7.49, 5.278, 9.565], [-0.196, 0.135, 9.576], [-5.733, 1.412, 9.701], [-2.019, 1.636, 9.779], [-9.413, 1.211, 9.891], [-11.719, 5.344, 9.948], [-4.248, 3.828, 10.861], [-13.747, 2.94, 11.016], [-0.62, 3.719, 11.03], [-6.828, 4.099, 11.566], [-14.495, 0.749, 11.852], [-8.039, 2.004, 11.847], [-10.532, 3.052, 11.937], [-2.852, 0.191, 11.993], [-10.181, 0.235, 12.134], [-2.497, 2.709, 12.236], [-5.33, 1.991, 12.252], [-12.611, 4.632, 12.348], [-8.733, 3.872, 12.821], [-0.991, 1.013, 12.926], [-4.83, 4.645, 13.221], [-12.453, 1.927, 13.231], [-15.039, 2.884, 13.278], [-7.368, 0.215, 13.435], [-3.632, 1.1, 13.777], [-11.246, 3.768, 13.919], [-9.606, 2.025, 14.104], [-1.911, 4.693, 14.131], [-6.988, 2.871, 14.183], [-14.68, 0.063, 14.215], [-5.391, 1.082, 14.456], [-13.09, 3.765, 14.488], [-4.117, 2.924, 15.01], [-1.6, 1.934, 14.952], [-11.798, 0.198, 15.044], [-9.306, 4.673, 14.967], [-0.262, 3.758, 15.467], [-7.967, 1.088, 15.5], [-3.78, 0.126, 15.888], [-11.49, 2.818, 15.927], [-14.068, 2.006, 15.841], [-6.363, 4.767, 15.862], [-2.253, 3.776, 16.264], [-9.92, 1.068, 16.256], [-13.746, 4.68, 16.687], [-6.052, 1.986, 16.675], [-0.897, 0.173, 16.757], [-8.589, 2.908, 16.752], [-12.348, 1.05, 17.185], [-4.617, 3.782, 17.171], [-0.569, 2.865, 17.595], [-8.255, 0.156, 17.599], [-10.822, 4.718, 17.622], [-3.126, 1.998, 17.61], [-14.5, 1.06, 18.024], [-6.837, 3.777, 18.043], [-10.493, 2.006, 18.441], [-2.802, 4.715, 18.448], [-13.065, 2.867, 18.451], [-5.368, 0.141, 18.471], [-8.948, 3.772, 18.862], [-1.314, 1.064, 18.9], [-12.731, 0.194, 19.302], [-5.044, 2.882, 19.309], [-7.564, 1.956, 19.378], [-15.263, 4.705, 19.387], [-11.42, 3.786, 19.808], [-3.659, 1.055, 19.785], [-7.254, 4.722, 20.213], [-14.95, 2.047, 20.204], [-9.83, 0.095, 20.131], [-2.144, 2.853, 20.177]]}, "structure_relaxed_in_r2scan": {"lattice_angstrom": [[0.0, 5.44, 0.0], [-15.386, 0.0, 0.0], [5.654, 2.616, 36.014]], "species": ["B", "B", "Mo", "Mo", "Mo", "Mo", "B", "B", "Mo", "Mo", "Mo", "Mo", "B", "B", "Mo", "Mo", "Mo", "Mo", "B", "B", "Mo", "Mo", "Mo", "Mo", "Si", "Si", "Si", "Si", "Si", "Si", "Si", "Si", "Si", "Si", "Si", "Si", "Si", "Si", "Si", "Si", "Si", "Si", "Si", "Si", "Si", "Si", "Si", "Si", "Si", "Si", "Si", "Si", "Si", "Si", "Si", "Si", "Si", "Si", "Si", "Si", "Si", "Si", "Si", "Si", "Si", "Si", "Si", "Si", "Si", "Si", "Si", "Si", "Si", "Si", "Si", "Si", "Si", "Si", "Si", "Si", "Si", "Si", "Si", "Si", "Si", "Si", "Si", "Si", "Si", "Si", "Si", "Si", "Si", "Si", "Si", "Si", "Si", "Si", "Si", "Si", "Si", "Si", "Si", "Si", "Si", "Si", "Si", "Si", "Si", "Si", "Si", "Si", "Si", "Si", "Si", "Si", "Si", "Si", "Si", "Si", "Si", "Si", "Si", "Si", "Si", "Si", "Si", "Mo", "Mo", "Mo", "Mo", "B", "B", "Mo", "Mo", "Mo", "Mo", "B", "B", "Mo", "Mo", "Mo", "Mo", "B", "B", "Mo", "Mo", "Mo", "Mo", "B", "B", "Mo", "Mo", "Mo", "Mo", "B", "B", "Mo", "Mo", "Mo", "Mo", "B", "B", "Mo", "Mo", "Mo", "Mo", "B", "B", "Mo", "Mo", "Mo", "Mo", "B", "B", "Mo", "Mo", "Mo", "Mo", "B", "B", "Mo", "Mo", "Mo", "Mo"], "cartesian_positions_angstrom": [[-3.594, 1.206, -15.434], [-11.42, 3.89, -15.336], [-15.148, 0.306, -15.011], [-9.938, 2.07, -14.931], [-7.431, 3.038, -14.947], [-2.256, 4.798, -14.876], [-13.819, 3.901, -14.46], [-6.139, 1.213, -14.386], [-4.559, 2.982, -14.135], [-9.65, 4.806, -14.089], [-12.28, 0.236, -14.012], [-1.953, 2.16, -14.033], [-0.3, 3.934, -13.792], [-7.937, 1.241, -13.681], [-4.201, 0.3, -13.377], [-11.92, 2.924, -13.286], [-14.526, 2.047, -13.243], [-6.735, 4.772, -13.172], [-10.554, 1.148, -12.874], [-2.819, 3.964, -12.73], [-14.197, 4.781, -12.291], [-9.141, 2.796, -12.195], [-6.233, 2.138, -12.171], [-1.304, 0.311, -12.163], [-8.633, 0.33, -11.898], [-3.489, 2.061, -11.804], [-0.951, 3.157, -11.837], [-11.177, 4.685, -11.769], [-4.686, 4.145, -11.517], [-13.285, 2.779, -11.194], [-7.406, 3.909, -10.83], [-15.253, 5.342, -9.931], [-2.116, 1.222, -9.827], [-9.522, 1.652, -9.771], [-5.844, 1.451, -9.671], [-11.366, 0.164, -9.602], [-4.085, 5.315, -9.519], [-13.401, 1.322, -9.447], [-7.703, 0.119, -9.25], [-1.924, 2.636, -7.847], [-0.035, 4.079, -7.879], [-11.487, 4.118, -7.742], [-5.787, 2.71, -7.677], [-9.58, 2.75, -7.669], [-13.447, 2.787, -7.649], [-3.847, 4.001, -7.638], [-7.691, 4.09, -7.473], [-13.482, 1.369, -5.769], [-9.635, 1.367, -5.766], [-5.748, 1.348, -5.761], [-1.903, 1.361, -5.823], [-11.547, 0.009, -5.784], [-7.694, 0.056, -5.659], [-3.816, -0.013, -5.767], [-0.014, -0.036, -5.854], [-11.539, 4.08, -3.846], [-7.693, 4.08, -3.846], [-3.846, 4.08, -3.846], [0.0, 4.08, -3.846], [-9.616, 2.72, -3.846], [-5.77, 2.72, -3.846], [-1.923, 2.72, -3.846], [-13.462, 2.72, -3.846], [-9.616, 1.36, -1.923], [-5.77, 1.36, -1.923], [-1.923, 1.36, -1.923], [-13.462, 1.36, -1.923], [-7.693, 0.0, -1.923], [-3.846, 0.0, -1.923], [0.0, 0.0, -1.923], [-11.539, 0.0, -1.923], [-7.693, 4.08, 0.0], [-3.846, 4.08, 0.0], [0.0, 4.08, 0.0], [-11.539, 4.08, 0.0], [-5.77, 2.72, 0.0], [-1.923, 2.72, 0.0], [-13.462, 2.72, 0.0], [-9.616, 2.72, 0.0], [-5.77, 1.36, 1.923], [-1.923, 1.36, 1.923], [-13.462, 1.36, 1.923], [-9.616, 1.36, 1.923], [-3.846, 0.0, 1.923], [0.0, 0.0, 1.923], [-11.539, 0.0, 1.923], [-7.693, 0.0, 1.923], [-3.846, 4.08, 3.846], [0.0, 4.08, 3.846], [-11.539, 4.08, 3.846], [-7.693, 4.08, 3.846], [-1.923, 2.72, 3.846], [-13.462, 2.72, 3.846], [-9.616, 2.72, 3.846], [-5.77, 2.72, 3.846], [-1.925, 1.373, 5.768], [-13.435, 1.364, 5.752], [-9.634, 1.361, 5.836], [-5.795, 1.335, 5.767], [-0.004, 0.041, 5.731], [-11.518, -0.044, 5.864], [-7.726, -0.028, 5.779], [-3.853, 0.035, 5.679], [-3.859, 4.067, 7.503], [-13.494, 2.82, 7.596], [-7.692, 3.971, 7.649], [-0.065, 4.149, 7.647], [-1.955, 2.74, 7.689], [-5.758, 2.672, 7.699], [-11.504, 4.08, 7.906], [-9.62, 2.612, 7.884], [-3.881, 0.06, 9.312], [-13.507, 1.359, 9.39], [-7.463, 5.252, 9.551], [-0.191, 0.136, 9.564], [-5.724, 1.406, 9.705], [-2.052, 1.605, 9.789], [-9.436, 1.139, 9.846], [-11.711, 5.364, 9.967], [-4.22, 3.834, 10.883], [-13.747, 2.974, 11.045], [-0.615, 3.766, 11.097], [-6.87, 4.072, 11.565], [-14.482, 0.773, 11.86], [-8.012, 1.977, 11.877], [-10.535, 3.078, 11.958], [-2.862, 0.177, 12.001], [-10.187, 0.293, 12.187], [-2.477, 2.682, 12.2], [-5.347, 2.024, 12.24], [-12.601, 4.664, 12.377], [-8.71, 3.872, 12.804], [-0.995, 1.008, 12.943], [-4.821, 4.653, 13.251], [-12.447, 1.938, 13.245], [-15.046, 2.871, 13.291], [-7.353, 0.192, 13.451], [-3.638, 1.126, 13.771], [-11.225, 3.784, 13.941], [-9.599, 2.046, 14.111], [-1.928, 4.713, 14.156], [-6.994, 2.875, 14.207], [-14.683, 0.049, 14.228], [-5.402, 1.104, 14.464], [-13.066, 3.777, 14.519], [-4.109, 2.927, 15.049], [-1.605, 1.938, 14.958], [-11.78, 0.22, 15.09], [-9.298, 4.692, 14.964], [-0.3, 3.761, 15.491], [-7.98, 1.105, 15.523], [-3.791, 0.114, 15.898], [-11.485, 2.829, 15.96], [-14.068, 2.025, 15.836], [-6.358, 4.777, 15.873], [-2.207, 3.785, 16.259], [-9.884, 1.093, 16.263], [-13.757, 4.701, 16.671], [-6.051, 1.991, 16.669], [-0.896, 0.189, 16.796], [-8.574, 2.934, 16.8], [-12.419, 1.07, 17.216], [-4.704, 3.793, 17.229], [-0.56, 2.857, 17.616], [-8.244, 0.156, 17.615], [-10.82, 4.766, 17.646], [-3.128, 2.033, 17.615], [-14.421, 1.076, 17.998], [-6.713, 3.798, 18.017], [-10.486, 2.035, 18.443], [-2.791, 4.722, 18.437], [-13.048, 2.898, 18.488], [-5.335, 0.182, 18.517], [-9.004, 3.8, 18.898], [-1.364, 1.074, 18.925], [-12.715, 0.213, 19.324], [-5.011, 2.882, 19.351], [-7.551, 1.996, 19.382], [-15.254, 4.738, 19.411], [-11.372, 3.812, 19.823], [-3.539, 1.079, 19.758], [-7.243, 4.714, 20.202], [-14.937, 2.049, 20.198], [-9.81, 0.143, 20.159], [-2.106, 2.876, 20.207]]}}], "notes_on_the_results": {"notes": ["the search could add or remove atoms at the chemical potentials given, as if from a reservoir, and the interface energy includes what that gained; had the two crystals been their only source, with pure elements left over, the same cells would give 1.45 J/m², or less if those elements reacted in turn"]}, "run_times": ["structure search with the learned potential PET-MAD, 3 runs (101 to 185 atoms): 482 to 843 s each on 16 vCPUs (AMD EPYC).", "r²SCAN relaxation in our DFT code, 2 runs (150 to 185 atoms): 242 to 616 s each on 16 vCPUs (AMD EPYC, Intel Xeon).", "r²SCAN single point in our DFT code (150 atoms): 447 s on 16 vCPUs (AMD EPYC).", "r²SCAN single point in our DFT code (185 atoms): 217 s on 16 vCPUs (Intel Xeon)."]}